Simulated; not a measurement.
{"fragment": "CCHCHCHC", "formula": "C5H3", "face": "ZrSi₂(021)", "about": "Part of a network of reactions for the thermal atomic layer deposition of ZrSi2 on itself. The slab was cut from the crystal at rev-vdW-DF2's lattice (a = 3.698, b = 14.789, c = 3.674 Å), and is 8.9 Å thick, with its lowest 56% of atoms held and Si outermost. In rev-vdW-DF2 it had the lowest surface energy, by only 2.8%, of 36 endings of 9 low-index faces that aren't polar, each in its smallest cell, at chemical potentials midway between those of the film's equilibria with its two neighbouring solids. In rev-vdW-DF2's tests of this slab with Cl, CO and an adatom, a finer k-mesh than the energies' moved an energy of adsorption by up to 0.02 eV (1.3%), a wider cell (where the site was the same) by 0.03 eV (2.3%), and more held layers by 0.10 eV (7.1%), where the percentages are of those energies' mean size. By rev-vdW-DF2's static energies this ending would take up more Si even at the film's Si-poor limit, so a lone fragment here binds to a face that would probably be partly covered.", "method": "Plane-wave PAW DFT. rev-vdW-DF2 made the structures and vibrations, from starts that learned potentials proposed, and r²SCAN+rVV10, optB88-vdW and RPBE are single points on those structures. optB88-vdW is close kin to rev-vdW-DF2, so their agreement shows little, and RPBE has no dispersion, so it binds large fragments too weakly. A star marks what is adsorbed. Each fragment is alone in its cell on a clean face, where a film that grows is crowded and rough. Energies are electronic, with no zero-point energy unless they say so. The slab is Zr18Si36, with its lowest 30 atoms held, in a cell of 0.92 nm² by 25 Å, with a dipole correction. Its k-mesh is 2×2 shifted for structures and 3×3 for energies, which are extrapolated from a Gaussian smearing of 0.2 eV. Each energy had a search for lower electronic states. rev-vdW-DF2's also tested for a magnet, and the other methods have spin only where it found one. Free molecules and solids were relaxed in rev-vdW-DF2 too, in cells and meshes of their own, and each method has one cutoff for them and the slab. Atoms count as bonded within 1.22 times the sum of their covalent radii plus 0.1 Å, and hollows of different stacking aren't told apart. Wavenumbers are with the slab held still, so by the reduced mass the stretch of a bond to one of its atoms is too low, by up to about half where that atom is much the lighter.", "search": "The learned potential PET-MAD relaxed 112 starts, which were made by docking it at random sites. It then tried 96 changes to the lowest. Another learned potential relaxed 144 more starts. DFT relaxed 5 of the proposed structures.", "known_errors": ["Against 9 binding energies of H, O and small molecules on Ru, Rh and Ir, derived from measurements, the mean absolute error was 0.33 eV (29% of the mean size) in rev-vdW-DF2, 0.49 (43%) in r²SCAN+rVV10, 0.33 (29%) in optB88-vdW and 0.29 (25%) in RPBE. In rev-vdW-DF2, all of them were too strong. RPBE's error is mostly that of NH₃ and two alkanes, which it binds too weakly or not at all. In rev-vdW-DF2, 7 differences between them of over 0.2 eV (0.61 on average) were 25% off, and 100% had the right sign. So rev-vdW-DF2 missed our pass mark (0.2 eV and 25%, with differences under 50% off and 85% right in sign). Trends between faces are barely tested. No measured case had a halogen, a precursor or a large ligand, or was on Mo or a compound.", "A random 75 early fragments were searched again, about three times as hard and from another seed. In rev-vdW-DF2 that found a state over 0.1 eV lower (3% of a mean formation energy) in 6 of them, by at most 0.8 eV. The larger ones among them had had about 50 to 65 starts on PET-MAD, where later ones have 112."], "first_starts_that_became_something_else_on_PET-MAD": {"cyclo[CCCHCHCH]*": 8, "cyclo[CCH(CHC)CH]*": 5, "CHCCHCHC*": 3, "[C]1[C]2[CH][CH][CH]12*": 1}, "formation_energy_eV": {"reaction": "5 CH4(g) → CCHCHCHC* + 8.5 H2(g)", "rev-vdW-DF2": 6.15, "r²SCAN+rVV10": 6.9, "optB88-vdW": 6.05, "RPBE": 7.51, "range": "1.46 eV, 22% of their mean size (0.85 eV without RPBE)", "signs": "agree"}, "in_rev-vdW-DF2": {"bonded": "C to 1 Si and 1 Zr; C to 2 Si and 2 Zr", "bonds_to_the_slab_Å": {"C1–Si(s)": [1.85], "C1–Zr(s)": [2.22], "C8–Si(s)": [1.91, 1.92], "C8–Zr(s)": [2.6, 2.61]}, "own_bonds_Å": {"C1–C2": 1.37, "C2–H3": 1.1, "C2–C4": 1.43, "C4–H5": 1.09, "C4–C6": 1.38, "C6–H7": 1.1, "C6–C8": 1.45}, "bader_charge_e": -2.77, "bader_charges_e": {"C1": -1.17, "C2": 0.0, "H3": 0.02, "C4": -0.02, "H5": 0.02, "C6": -0.01, "H7": 0.02, "C8": -1.63}, "work_function_eV": {"clean": 4.95, "with_it": 4.5}, "d_band_centre_of_the_bonded_atoms_when_clean_eV": 1.3, "largest_move_of_a_slab_atom_Å": 0.22, "wavenumbers_cm-1": "57 117 213 268 312 320 434 507 550 625 721 856 882 941 947 1086 1237 1267 1381 1435 1524 2967 2997 3070", "poses_and_their_eV_above_it_on_the_structures_mesh": [["C to 1 Si and 1 Zr; C to 2 Si and 2 Zr", 0.0], ["C to 2 Si and 2 Zr (×2); C to 1 Si", 0.07], ["C to 1 Si and 1 Zr; C to 2 Si and 2 Zr", 0.1], ["C to 2 Si and 1 Zr (×2)", 0.17], ["C to 2 Si and 2 Zr; C to 1 Zr; C to 1 Si and 2 Zr", 0.34]], "structure_Å": "C1 0.00 0.00 0.74; C2 0.27 -0.20 2.07; H3 -0.40 0.25 2.82; C4 1.38 -0.93 2.61; H5 1.45 -0.98 3.70; C6 2.36 -1.59 1.90; H7 3.12 -2.09 2.52; C8 2.53 -1.70 0.47; Zr(s) -1.22 0.82 -0.92; Si(s) 1.15 -0.77 -0.49; Zr(s) 1.64 -3.38 -1.31; Zr(s) 3.76 -0.23 -1.31; Si(s) 4.08 -2.73 0.02"}, "run_times": ["a search for a fragment's poses with the learned potential PET-MAD (62 atoms): 467 s on 16 vCPUs (AMD EPYC).", "relaxations with a learned potential, and not DFT (62 atoms): 30 s on one shared H100.", "rev-vdW-DF2 relaxation of a slab, 6 runs (54 to 62 atoms): 18 to 111 s each on 16 vCPUs (AMD EPYC, Intel Xeon).", "rev-vdW-DF2 single point on a slab, with a search for lower electronic states, 4 runs (54 to 62 atoms): 11 to 117 s each on 16 vCPUs (AMD EPYC).", "r²SCAN+rVV10 single point on a slab, with a search for lower electronic states, 2 runs (54 to 62 atoms): 105 to 106 s each on 16 vCPUs (Intel Xeon).", "optB88-vdW single point on a slab, with a search for lower electronic states, 2 runs (54 to 62 atoms): 50 to 73 s each on 16 vCPUs (Intel Xeon).", "RPBE single point on a slab, with a search for lower electronic states, 2 runs (54 to 62 atoms): 16 to 23 s each on 16 vCPUs (AMD EPYC).", "rev-vdW-DF2 force constants of an adsorbate by finite differences in the DFT code, 2 runs (62 atoms): 358 to 481 s each on 16 vCPUs (Intel Xeon)."]}